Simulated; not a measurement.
{"formula": "KBaAsO4", "space_group": "Pnma", "property": "orbital make-up of the electronic states", "method": {"name": "r²SCAN, with Löwdin's projections of the states", "program": "our DFT code", "known_error": "In our tests on 61 crystals, our DFT code and VASP agreed within 0.05 eV on a centre and 1 point on a share nine times in ten, but another choice of orbitals often changes a share by 10 to 60% of itself, and typically moves a centre by 0.1 eV, or by 0.3 for an early metal's d and 0.7 for a metal's p."}, "notes": ["Our DFT code projects the states on free atoms' orbitals, made orthogonal by Löwdin's method, and our own script averages over energy, so counts and shares are approximate.", "A shell's centre is the mean energy of the middle 80% of its filled states, over all its element's atoms, and its marks are the means around their 10% and 90% points. Its count includes its share of the bonds, so a formally empty shell has one too.", "What a shell has below the lowest energy that is counted, as in the 2s bands of N, O and F, is left out, so its count can be short.", "Energies are from the valence-band top, and states are counted down to −12 eV, or −17 for K 3p, Ba 5p and As 4s. A shell may have gaps between its marks, so its centre is a mean and needn't be a level. Weight in a distant band can pull a mark far out, and the centre too.", "The shares of the highest filled and the lowest empty state are means over any states that are degenerate with them. Those within 0.3 eV can differ, since a flatter band nearby can outweigh that state.", "The empty d shell of Ba is projected on for the shares, and not for the counts.", "The d shell of Ba is wide enough to take in part of the neighbours' states, so its weight in the filled states can be too high.", "These states are calculated without spin–orbit coupling, which would split Ba 5p.", "The remaining notes are on the crystal's structure and ground state.", "The gap in r²SCAN is typically 20 to 30% too narrow, by our tests."], "caution": "Some of these results are doubtful; see the notes after them.", "structure": {"cell": {"a": 7.787, "b": 5.875, "c": 10.334}, "sites": [["K", "4c", 0.1635, 0.25, 0.0796], ["Ba", "4c", 0.4947, 0.25, 0.8021], ["As", "4c", 0.229, 0.25, 0.4184], ["O", "4c", 0.0116, 0.25, 0.4224], ["O", "4c", 0.3087, 0.25, 0.5716], ["O", "8d", 0.2022, 0.5131, 0.8413]], "relaxed_in": "r²SCAN", "starting_structure": "a calculated one from the Materials Project"}, "values": {"filled_shells": {"K 3p": {"electrons_per_atom": 6.0, "centre_eV": -11.58, "lower_mark_eV": -11.6, "upper_mark_eV": -11.5}, "Ba 5p": {"electrons_per_atom": 5.9, "centre_eV": -9.95, "lower_mark_eV": -10.2, "upper_mark_eV": -8.6}, "As 4s": {"electrons_per_atom": 0.5, "centre_eV": -7.14, "lower_mark_eV": -8.3, "upper_mark_eV": -7.0}, "As 4p": {"electrons_per_atom": 1.2, "centre_eV": -3.79, "lower_mark_eV": -4.1, "upper_mark_eV": -3.1}, "O 2p": {"electrons_per_atom": 5.1, "centre_eV": -1.54, "lower_mark_eV": -4.6, "upper_mark_eV": -0.2}}, "shares_within_0.3_eV_of_the_valence_band_top_percent": {"O 2p": 97, "Ba 5d": 1, "the rest": 2}, "shares_within_0.3_eV_of_the_conduction_band_bottom_percent": {"O 2p": 14, "As 4s": 9, "Ba 5d": 1, "the rest": 77}, "shares_of_the_highest_filled_state_percent": {"O 2p": 98, "the rest": 1}, "shares_of_the_lowest_empty_state_percent": {"O 2p": 12, "As 4s": 8, "the rest": 80}}, "ground_state": {"method": "r²SCAN", "program": "our DFT code", "energy_above_hull_meV_per_atom": 0, "magnetic_order": "none"}, "notes_on_the_results": {"notes": ["The highest energy at which K 3p holds most of the states is −11.50 eV, and the next band begins 1.05 eV above that. The highest energy at which Ba 5p holds most of the states is −9.70 eV, and the next band begins 2.35 eV above that.", "The rest of the states lies in shells that aren't named, such as most elements' outer s, or in no orbital, as between the atoms. At the conduction-band bottom it is so large that the named shells are a poor description. Most metals' empty p shells aren't projected on, so their neighbours' counts and shares take in part of that weight."]}, "run_times": {"this_property": ["Our DFT code, r²SCAN single point with density of states, 2 runs (28 atoms, 60 k-points, 420-point k-mesh for the density of states): 60 to 64 s each on 16 vCPUs (AMD EPYC).", "Of these, the runs added for the analysis of the shells (methods run: r²SCAN) used 16 vCPU-minutes.", "Of these, the runs added for the analysis of the band edges (methods run: r²SCAN) used 17 vCPU-minutes.", "A calculation may also rest on runs that weren't added for it."]}}